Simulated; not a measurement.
{"formula": "Zr2PdCu3Al2", "space_group": "P3m1", "property": "electric field gradients and quadrupole couplings", "method": {"name": "r²SCAN", "program": "our DFT code", "known_error": "In our tests on 74 crystals, 83 quadrupole couplings of various elements lay typically 10% from the measured ones, and within 25% four times in five, though small ones can be far off."}, "notes": ["The gradients are for atoms at rest. Vzz is the tensor's principal value of largest size. A coupling is the size of eQVzz/h, for the isotope's tabulated quadrupole moment Q (Stone, IAEA, INDC(NDS)-0833, 2021). A site's number counts its element's sites in the structure's order.", "The gradient at Pd is what is left of large parts that cancel. In our repeats of gradients over 0.3 × 10²¹ V/m² that passed our other checks, our DFT code's and VASP's sizes differed by over a quarter at 3 of 36 sites of Pd and 12 of 55 of Pt."], "structure": {"cell": {"a": 4.238, "c": 8.113}, "sites": [["Zr", "1a", 0, 0, 0], ["Zr", "1b", "1/3", "2/3", 0.4917], ["Pd", "1a", 0, 0, 0.6615], ["Cu", "1a", 0, 0, 0.3292], ["Cu", "1b", "1/3", "2/3", 0.1563], ["Cu", "1b", "1/3", "2/3", 0.834], ["Al", "1c", "2/3", "1/3", 0.2339], ["Al", "1c", "2/3", "1/3", 0.7591]], "relaxed_in": "r²SCAN", "starting_structure": "a calculated one from the Open Quantum Materials Database"}, "values": {"sites": {"Zr1": {"Vzz_1e21_V_per_m2": -5.81, "asymmetry": 0.0, "isotope": "91Zr", "quadrupole_coupling_size_MHz": 24.7, "highest_NQR_line_MHz": 7.42}, "Zr2": {"Vzz_1e21_V_per_m2": -3.33, "asymmetry": 0.0, "isotope": "91Zr", "quadrupole_coupling_size_MHz": 14.2, "highest_NQR_line_MHz": 4.25}, "Pd": {"Vzz_1e21_V_per_m2": -1.72, "asymmetry": 0.0, "isotope": "105Pd", "quadrupole_coupling_size_MHz": 27.4, "highest_NQR_line_MHz": 8.23}, "Cu1": {"Vzz_1e21_V_per_m2": -0.96, "asymmetry": 0.0, "Vzz_axis": "along c (along its bonds to Pd and Zr)", "isotope": "63Cu", "quadrupole_coupling_size_MHz": 5.08, "highest_NQR_line_MHz": 2.54}, "Cu2": {"Vzz_1e21_V_per_m2": 0.54, "asymmetry": 0.0, "Vzz_axis": "along c (along its bonds to Cu and Zr)", "isotope": "63Cu", "quadrupole_coupling_size_MHz": 2.86, "highest_NQR_line_MHz": 1.43}, "Cu3": {"Vzz_1e21_V_per_m2": 0.91, "asymmetry": 0.0, "Vzz_axis": "along c (along its bonds to Cu and Zr)", "isotope": "63Cu", "quadrupole_coupling_size_MHz": 4.82, "highest_NQR_line_MHz": 2.41}, "Al1": {"Vzz_1e21_V_per_m2": 2.47, "asymmetry": 0.0, "isotope": "27Al", "quadrupole_coupling_size_MHz": 8.77, "highest_NQR_line_MHz": 2.63}, "Al2": {"Vzz_1e21_V_per_m2": 4.19, "asymmetry": 0.0, "isotope": "27Al", "quadrupole_coupling_size_MHz": 14.8, "highest_NQR_line_MHz": 4.45}}}, "ground_state": {"method": "r²SCAN", "program": "our DFT code", "energy_above_hull_meV_per_atom": 24, "magnetic_order": "none"}, "notes_on_the_results": {"notes": ["By Löwdin's projections, Cu1's d orbitals hold 9.66 electrons, and dxy + dx²−y² − (dxz + dyz)/2 − dz² is +0.02, with z along the axis of Vzz; Cu2's d orbitals hold 9.67 electrons, and dxy + dx²−y² − (dxz + dyz)/2 − dz² is +0.01, with z along the axis of Vzz; Cu3's d orbitals hold 9.66 electrons, and dxy + dx²−y² − (dxz + dyz)/2 − dz² is +0.02, with z along the axis of Vzz. These counts move charge from anions to cations, so they compare only between sites with like neighbours, and to about 0.03 electron. A positive imbalance makes Vzz more positive, but uneven p orbitals, which aren't counted, often outweigh it.", "At Zr1, Zr2, Pd, Al1 and Al2, a coarser mesh of k-points may change the gradient by up to a quarter, or by 0.04 × 10²¹ V/m² where it is small."]}, "run_times": {"this_property": ["Our DFT code, r²SCAN single point with electric field gradients, 2 runs (8 atoms): 26 s (1,800 k-points) and 40 s (3,630 k-points) on 16 vCPUs (AMD EPYC).", "Our DFT code, r²SCAN single point (8 atoms, 882 k-points): 50 s on 4 vCPUs (AMD EPYC).", "Together these used 21 vCPU-minutes."]}}